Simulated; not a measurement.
{"formula": "ScAl3C3", "space_group": "P6_3/mmc", "property": "surface energy and band edges", "of": {"face": "(0 0 0 1)", "termination": "half a plane of Sc, with C at 1.45 Å beneath it as cut"}, "method": {"name": "r²SCAN on a slab, with HSE06 for the band edges that are marked so", "program": "dft", "known_error": "In our tests on ten faces, ionisation energies were on average 0.4 eV off in HSE06 and 0.8 in r²SCAN, and up to 1.1 and 1.7 too low (MgO), and seven faces' affinities 0.3 and 0.4 eV off on average, and up to 0.9 and 1.2; the surface energy is untested."}, "notes": ["The band edges given are the crystal's own.", "The surface stress is rough: in our test on one face of a metal, it went from 0.8 to 1.9 N/m with the mesh and the thickness.", "The cut leaves half of one plane on each side, and a face that ends in a whole plane can have very different values.", "The cut breaks 30.9 Sc–C (2.42 Å) bonds per nm², for the two new faces together.", "The slab is bare and stoichiometric. A learned potential (PET-OMat) chose its cut and starting positions, from which r²SCAN relaxed it, with its middle held. A reconstruction may have been missed.", "The remaining notes are on the crystal's structure and ground state.", "In an intermetallic compound, boride, carbide or silicide of a transition metal, the gap in r²SCAN can be too wide as well as too narrow."], "caution": "Some of these results are doubtful; see the notes after them.", "values": {"surface_energy_J_per_m2": 2.58, "ionisation_energy_eV": 1.81, "electron_affinity_eV": 1.52, "ionisation_energy_hse06_eV": 1.73, "electron_affinity_hse06_eV": 0.99, "work_function_eV": 2.04, "gap_at_face_eV": 0.0, "tensile_surface_stress_averaged_over_directions_N_per_m": -1.8, "outer_atoms_move_out_from_slab_middle_A": {"Sc": -0.34}}, "structure": {"cell": {"a": 3.346, "c": 16.722}, "sites": [["Sc", "2a", 0, 0, 0], ["Al", "2c", "1/3", "2/3", 0.25], ["Al", "4f", "1/3", "2/3", 0.6295], ["C", "2d", "1/3", "2/3", 0.75], ["C", "4f", "1/3", "2/3", 0.0869]], "relaxed_in": "r²SCAN", "starting_structure": "a measured one from the Crystallography Open Database", "slab": {"atoms": 56, "thickness_A": 33.4, "surface_cell": {"a": 3.35, "b": 5.8, "gamma": 90.0}}}, "ground_state": {"method": "r²SCAN", "program": "dft", "energy_above_hull_meV_per_atom": 0, "magnetic_order": "none"}, "notes_on_the_results": {"notes": ["The face has states of its own at the Fermi level. Moments or a larger reconstruction could open a gap and lower the energy.", "In the slab's middle the Fermi level lies 0.2 eV under the crystal's gap. In a thick crystal, charge would pass between the face and the inside and bend the bands, so the ionisation energy and the affinity may be too low by about as much.", "HSE06 was run on a mesh that is coarse for a slab with no gap, so its band edges are less sure.", "HSE06 changes the step in potential across the face by 0.4 eV, far more than usual, so its band edges are less sure.", "Another cut of this face, which the learned potential puts about as low or lower, wasn't calculated to the end or failed a check."]}, "run_times": {"this_property": ["The learned potential PET-OMat, first guess at the structure, which DFT may not use (14 atoms): 16 s on 4 vCPUs (AMD EPYC).", "The learned potential PET-OMat, screening and relaxations of candidate slabs, 5 runs: from 2.2 min (at most 200 atoms, 1 face) to 6.9 min (at most 128 atoms, 13 faces) on 16 vCPUs (AMD EPYC), summing to 18 min.", "r²SCAN single point, 7 runs: from 9 s (14 atoms, 243 k-points) to 25 s (14 atoms, 234 k-points) on 4 vCPUs (AMD EPYC), summing to 2.4 min.", "r²SCAN single point, 13 runs: from 7 s (14 atoms, 1,156 k-points) to 3.5 min (84 atoms, 68 k-points, cell with vacuum) on 16 vCPUs (AMD EPYC), summing to 9.4 min.", "r²SCAN relaxation in a fixed cell, 7 runs (cell with vacuum): from 13 s (28 atoms, 77 k-points, 2 steps) to 44 s (56 atoms, 77 k-points, 5 steps) on 16 vCPUs (AMD EPYC), summing to 3.5 min.", "r²SCAN single point with band energies, 3 runs (cell with vacuum): from 52 s (84 atoms, 18 k-points, bands at 23 k-points) to 84 s (56 atoms, 170 k-points, bands at 37 k-points) on 16 vCPUs (AMD EPYC), summing to 3.4 min.", "r²SCAN single point with band energies, 2 runs (14 atoms, bands at 1 k-point): 6 s (128 k-points) and 6 s (162 k-points) on 4 vCPUs (AMD EPYC).", "HSE06 single point (14 atoms, 128 k-points): 13 s on 16 vCPUs (AMD EPYC).", "HSE06 single point, 3 runs (cell with vacuum): from 3.7 min (28 atoms, 24 k-points) to 9.1 min (56 atoms, 5 k-points) on 16 vCPUs (AMD EPYC), summing to 21 min.", "Together these used 15 vCPU-hours.", "These runs were for 5 cuts of its faces together."]}}